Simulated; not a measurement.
{"formula": "LaMnSbO", "space_group": "P4/nmm", "property": "effective masses", "method": {"name": "r²SCAN without spin–orbit coupling or phonons, as the bare bands' conductivity masses, averaged over each edge's carriers at 300 K", "program": "The DFT code and BoltzTraP2 26.3.1", "known_error": "We have no test on magnets, whose masses depend strongly on the functional."}, "notes": ["A carrier's mass is the harmonic mean over directions.", "The distance to the next band is the least at one k-point, among the states within 0.1 eV of the edge.", "Spin–orbit coupling on its heavy atoms can change the masses markedly.", "The moments are held in their order, which a real crystal may have lost at 300 K. Another order, even of nearly the same energy, can halve or double a heavy mass.", "The remaining notes are on the crystal's structure and ground state.", "r²SCAN can choose the wrong magnetic order, or give one to a crystal that really has none."], "caution": "Some of these results are doubtful; see the notes after them.", "values": {"electron_mass_mₑ": 2.6, "electron_masses_by_direction_mₑ": {"in the ab plane": 2.4, "along c": 3.1}, "electron_density_of_states_mass_mₑ": 4.5, "effective_density_of_conduction_states_at_300_K_per_cm3": 2.4e+20, "conduction_bottom_at": "M", "distance_to_the_next_conduction_band_of_its_spin_eV": 0.0, "hole_mass_mₑ": 0.55, "hole_masses_by_direction_mₑ": {"in the ab plane": 0.37, "along c": 10}, "hole_density_of_states_mass_mₑ": 2.4, "effective_density_of_valence_states_at_300_K_per_cm3": 9.4e+19, "valence_top_at": "Γ", "distance_to_the_next_valence_band_of_its_spin_eV": 0.0}, "structure": {"origin_choice": 2, "cell": {"a": 4.246, "c": 9.612}, "sites": [["La", "2c", 0.25, 0.25, 0.3811], ["Mn", "2a", 0.75, 0.25, 0], ["Sb", "2c", 0.25, 0.25, 0.8221], ["O", "2b", 0.75, 0.25, 0.5]], "relaxed_in": "r²SCAN", "starting_structure": "a calculated one from the Materials Project"}, "ground_state": {"method": "r²SCAN", "program": "dft", "energy_above_hull_meV_per_atom": 0, "magnetic_order": "antiferromagnetic"}, "notes_on_the_results": {"notes": ["Two bands of one spin meet at the conduction bottom.", "Two bands of one spin meet at the valence top.", "The gap of these bands, 0.73 eV, is well under HSE06's, 1.23, so their edges may be other states than the real ones, or have other shapes.", "The remaining notes are on the crystal's structure and ground state.", "Without a U, the gap in r²SCAN of a compound with moments on an open d shell can be several times too narrow."]}, "run_times": {"this_property": ["r²SCAN single point with band energies, 2 runs (8 atoms, 216 k-points, spin-polarised): 30 s (bands at 2 k-points) and 42 s (bands at 40 k-points) on 4 vCPUs (AMD EPYC).", "r²SCAN single point with band energies, 5 runs (8 atoms, 216 k-points, spin-polarised): from 23 s (bands at 195 k-points) to 30 s (bands at 320 k-points) on 16 vCPUs (AMD EPYC), summing to 2.1 min.", "BoltzTraP2, band interpolation and Boltzmann transport (8 atoms, 10 bands, 693 irreducible k-points): 21 s on 4 vCPUs (AMD EPYC).", "Together these used 40 vCPU-minutes."]}}